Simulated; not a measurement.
{"formula": "HfNi5", "space_group": "F-43m", "property": "phonon-limited electrical resistivity", "method": {"name": "An attempt at harmonic phonons and their coupling to the electrons by linear response in r²SCAN, without spin–orbit coupling, and then at the Boltzmann equation, whose result our own script scales to the converged plasma energy", "program": "dft", "known_error": "In our tests it gave 0.35 to 1.6 times the measured resistivities of 37 compounds, and typically 0.85 times."}, "notes": ["Spin fluctuations are left out, and if they are strong here they would add to the resistivity.", "The remaining notes are on the crystal's structure and ground state.", "r²SCAN can give a metal moments that are too large, or that the real one lacks, and can choose the wrong order."], "caution": "The crystal's structure or ground state is in some doubt; see the notes after the results.", "values": {"resistivity_300K_microohm_cm": null}, "structure": {"cell": {"a": 6.618}, "sites": [["Hf", "4a", 0, 0, 0], ["Ni", "4c", 0.25, 0.25, 0.25], ["Ni", "16e", 0.6237, 0.6237, 0.6237]], "relaxed_in": "r²SCAN", "starting_structure": "a calculated one from the Materials Project"}, "ground_state": {"method": "r²SCAN", "program": "dft", "energy_above_hull_meV_per_atom": 19, "magnetic_order": "ferromagnetic"}, "notes_on_the_results": {"notes": ["No value is given. The ground state has moments, which a run in PBEsol didn't keep, and this calculation is of the crystal without them.", "Its Fermi surface has features that are too fine for the mesh. There were 3 runs, in which the phonons' mesh, the k-points and the Fermi surface's mesh stood for supercells of the following widths. At 11, 34 and 92 Å, the Fermi surface wasn't well resolved, and λ was 0.36. At 11, 34 and 137 Å, the same happened. At 11, 34 and 183 Å, the same happened. No larger mesh was tried, by our limits on a calculation's memory and time. The run's numbers follow all the same. They may be far off.", "The DFT code relaxed the crystal again in r²SCAN, where its volume is 0.6% smaller. Linear response gave its harmonic phonons and their coupling to the electrons, on a mesh that stands for a supercell 11 Å wide. The electrons' smearing of 0.4 eV, with which the phonons were calculated, can hide a weak charge-density wave. For the sums over the Fermi surface, the phonons and their coupling were interpolated onto a much denser mesh.", "By the Boltzmann equation, phonons give a perfect crystal 22.9 μΩ cm at 300 K.", "Carriers, in r²SCAN: a plasma energy of 3.71 eV, 1.21 states per eV per atom at the Fermi level, and a root mean square speed of 0.23 × 10⁶ m/s. The density of states is averaged over much less than 0.1 eV, and a mean over that range differs from it.", "Scattering: λ = 0.36, and λ_tr = 0.40 with each collision counted by how much it turns the current. Half of λ_tr comes from phonons under 15.7 meV. The lifetime, by Drude's formula, is 15.6 fs.", "In μΩ cm, the resistivity is 1207 λ_tr over the square of the plasma energy in eV, times 0.95 for how fully 300 K excites the phonons, and times 0.68 for the rest: the current favours the states that scatter least, and the bands change within kT of the Fermi level. With only the temperature and the phonons' excitation changed, as in Ziman's formula, it rises by 0.365% per K at 300 K, and falls to 3.50 μΩ cm at 77 K, where that formula errs high. Half of the resistivity at 77 K comes from phonons under 15.3 meV.", "The mean free path, weighted by the current, is 4.87 nm. A square wire 8 nm wide along an edge of the cubic cell would have 36.0 μΩ cm, if its walls scatter every electron diffusely. Wires in other directions may differ: in our two tests on cubic metals, they gave up to 7% more in NiAl, and about twice as much in ReO₃.", "By Drude's formula, the resistivity is scaled from the plasma energy on the Fermi surface's mesh to the converged one. The mean free path isn't scaled, and its change with the mesh isn't given. With an eighth of the points on the mesh for the Fermi surface, the resistivity comes out within 1%, and the wire's differs by under 1%. The density of states on the mesh for the Fermi surface is 25% above the converged one, so λ is probably about as much too high. The figure that is given for the states at the Fermi level is the converged one, and not the mesh's. These numbers are from the run at 11, 34 and 183 Å. At q = (0.5, 0.5, 0.5) in the reciprocal axes of the cell that is given, where a distortion would double the primitive cell, the phonons are merely interpolated, so an instability there could be missed.", "The remaining notes are on the crystal's structure and ground state.", "Learned potentials relaxed some other structures of this formula and put them higher, and DFT didn't calculate them, so one may still be lower."]}, "run_times": {"this_property": ["r²SCAN single point, 2 runs (6 atoms): 5 s (5×5×5 k-mesh) and 9 s (11×11×11 k-mesh) on 4 vCPUs (AMD EPYC).", "r²SCAN relaxation (6 atoms, 8×8×8 k-mesh, 4 steps): 9 s on 4 vCPUs (AMD EPYC).", "r²SCAN DFPT electron–phonon coupling with its ground state, Boltzmann resistivity and Eliashberg equations (6 atoms, 432 k-points, 16-point q-mesh, 8,192-point fine k- and q-mesh): 25 min on 16 vCPUs (AMD EPYC).", "r²SCAN DFPT electron–phonon coupling with its ground state, Boltzmann resistivity and Eliashberg equations, 2 runs (6 atoms, 432 k-points, 16-point q-mesh): 14 min (27,648-point fine k- and q-mesh) and 20 min (65,536-point fine k- and q-mesh) on 60 vCPUs (Intel Xeon).", "Together these used 41 vCPU-hours."]}}